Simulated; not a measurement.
{"formula": "Ca4Mg3Ag", "space_group": "P4/mmm", "property": "surface energy and work function", "of": {"face": "(1 0 4)", "termination": "Ca4Mg3Ag, with Ca4Mg3Ag at 2.76 Å beneath it as cut"}, "method": {"name": "r²SCAN on a slab", "program": "dft", "known_error": "In our r²SCAN tests, work functions were 0.2 eV too low on average and up to 0.7 (37 faces of 16 crystals), and five elements' mean surface energies within 21% of measurement; compounds' are untested."}, "notes": ["The surface stress is rough: in our test on one face of a metal, it went from 0.8 to 1.9 N/m with the mesh and the thickness.", "The cut breaks 14.0 Ca–Mg (3.41 to 3.44 Å), 5.8 Ca–Ca (3.50 to 3.87 Å) and 4.7 Ca–Ag (3.25 Å) bonds per nm², for the two new faces together.", "The slab is bare and stoichiometric. A learned potential (PET-OMat) chose its cut and starting positions, from which r²SCAN relaxed it, with its middle held. A reconstruction may have been missed, and no other thickness was tried."], "values": {"surface_energy_J_per_m2": 0.63, "work_function_eV": 3.16, "tensile_surface_stress_averaged_over_directions_N_per_m": 0.1, "outer_atoms_move_out_from_slab_middle_A": {"Ca": 0.0, "Mg": -0.08, "Ag": -0.33}}, "structure": {"cell": {"a": 3.874, "c": 15.772}, "sites": [["Ca", "2g", 0, 0, 0.1291], ["Ca", "2g", 0, 0, 0.389], ["Mg", "1c", 0.5, 0.5, 0], ["Mg", "2h", 0.5, 0.5, 0.2574], ["Ag", "1d", 0.5, 0.5, 0.5]], "relaxed_in": "r²SCAN", "starting_structure": "a calculated one from the Alexandria database", "slab": {"atoms": 32, "thickness_A": 11.1, "surface_cell": {"a": 3.87, "b": 22.11, "gamma": 90.0}}}, "ground_state": {"method": "r²SCAN", "program": "dft", "energy_above_hull_meV_per_atom": 42, "magnetic_order": "none"}, "run_times": {"this_property": ["The learned potential PET-OMat, first guess at the structure, which DFT may not use (8 atoms): 7 s on 4 vCPUs (Intel Xeon).", "The learned potential PET-OMat, screening and relaxations of candidate slabs, 3 runs (at most 112 atoms): from 22 s (1 face) to 4.7 min (15 faces) on 16 vCPUs (AMD EPYC), summing to 5.8 min.", "r²SCAN relaxation in a fixed cell, 3 runs (cell with vacuum): from 43 s (24 atoms, 30 k-points, 3 steps) to 98 s (32 atoms, 20 k-points, 4 steps) on 16 vCPUs (Intel Xeon), summing to 3.5 min.", "r²SCAN relaxation in a fixed cell, 2 runs (8 atoms, 100 k-points, cell with vacuum): 30 s (3 steps) and 40 s (4 steps) on 4 vCPUs (Intel Xeon).", "r²SCAN single point, 3 runs (cell with vacuum): from 68 s (24 atoms, 56 k-points) to 2.1 min (32 atoms, 42 k-points) on 16 vCPUs (Intel Xeon), summing to 5.0 min.", "r²SCAN single point, 5 runs (8 atoms): from 37 s (980 k-points) to 86 s (1,008 k-points) on 4 vCPUs (Intel Xeon), summing to 4.8 min.", "Together these used 4.2 vCPU-hours.", "These runs were for 5 cuts of its faces together."]}}